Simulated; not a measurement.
{"film": "amorphous In–Ga–Zn oxide (In:Ga:Zn = 2:1:1)", "defect": "one H in an oxygen vacancy", "method": "Plane-wave PAW DFT in VASP 6.6.1, with the potentials In_d, Ga_d_GW, Zn, O and H, at 450 eV, in a periodic amorphous cell of about 72 metal atoms, made self-consistent at the one k-point (¼, ¼, ¼). Each run begins with a rough one in PBEsol, which in a charged cell gives a BRMIX warning, as it starts from neutral atoms. Every run is a single point at a structure that r²SCAN relaxed in our DFT code, in a cell that a learned potential had quenched. A defect's structure is a minimum from a search about one site. It needn't be the lowest there, nor its charge the stable one. The cell has one defect for about 100 O, and a uniform background cancels any charge. Its O are matched to the perfect film's by the least movement, which also names any vacant site, and a distance from the defect is from the nearest of that site and its H. r²SCAN and LAK are meta-GGAs, and HSE06 is a screened hybrid. A shift is a core electron's binding energy, as XPS sees it, less its element's mean in the perfect cell. An initial-state shift has no hole, and is that of the depth of r²SCAN's 1s level, for the metals too. A shift with the hole comes from the cost in total energy of taking an electron from one atom's O 1s, In 3d, Ga 2p or Zn 2p shell and out of the cell, while the valence electrons relax, without spin, and the atoms and the other core electrons are held. That cost less the 1s level's depth is set against its mean over eight O, or two atoms of that metal, drawn at random from the perfect cell, and the difference is added to the initial-state shift. A defect's cell is aligned with the perfect one on the levels of the half of the atoms that lie furthest from the defect. The atoms described are any hydroxyl's O, the nearest metal to any H on metal and, where electrons are trapped, the nearby metal or pair of metals whose spheres gain most s electrons in r²SCAN. Beside an H, those must also match the metals that hold the electrons in our DFT code. If that leaves no O or no metal, the most changed one is added, which is that within 4 Å whose 1s level the defect moves most, up or down. In, Ga and Zn count as bonded to O within 2.65, 2.35 and 2.5 Å, and to H within 2.45, 2.2 and 2.25, and H to O within 1.3.", "film's_making": "The film is modelled by 8 cubic, periodic and stoichiometric cells of 171 atoms, with no surface and no hydrogen of their own. A learned potential cooled each from a melt, at 10 K/ps from 1,900 to 700 K, at no pressure. r²SCAN relaxed the cells to zero pressure, though a cube keeps a shear stress of about 1 GPa, and aged them: it put a vacancy (neutral, and +2) or a proton at each O, or a hydride beside each metal atom, relaxed, undid that and relaxed again, and kept any form that was over 0.04 eV lower with no O–O or metal–metal bond. A wider search can still find lower ones. A sputtered or ALD film isn't made so, and its structure may differ.", "known_errors": "An initial-state shift can have the wrong sign beside a defect: in our first 450 or so defects, r²SCAN's hole added 0.4 to 1.0 eV at a hydroxyl, and took 0.3 to 1.0 eV from a metal with trapped electrons, 0.2 ± 0.1 from a hydride's metal and 0.1 ± 0.2 from an O beside a vacancy. Beside a charged defect that was alone, with no free carriers, the shifts would be roughly 0.2 eV higher for each positive charge and lower for each negative one, which can be 100% of them, and that isn't added. The few drawn atoms leave the zero of the shifts with a hole unsure by about 0.04 eV, or 8% of a shift of 0.5 eV. In five defects' cells, a cutoff of 600 eV or four k-points moved r²SCAN's shifts by at most 0.01 eV, or 2% of their mean size. Between gases, such shifts were within about 5% of those of PySCF with all electrons, though each metal had only two or three gases. No larger cell was tried, and no second code has repeated a film.", "lab_check": "Against hydroxyls' measured O 1s shifts in eight crystalline hydroxides and oxyhydroxides, r²SCAN's were 14% (0.16 eV) off on average, mostly too small, which passes our bar of 25%. LAK's and HSE06's were 12% off. In amorphous InGaZnO₄, ZnGa₂O₄ and ZnAl₂O₄, seven separations of O 1s from a metal's line, less the same in that metal's own oxide, were 92% (0.23 eV) off in r²SCAN, which misses that bar, though the sources themselves scatter by 0.1 to 0.3 eV. The shifts of metal–metal bonds in GaSe and InSe had the right sign and were 33% too small, but are too few for a test. No shift at a vacancy or a hydride was checked.", "series": "XPS shifts: single H atoms in oxygen vacancies in amorphous In–Ga–Zn oxide (In:Ga:Zn = 2:1:1)", "cell": {"name": "cell 4, site 79", "atoms_with_no_defect": "In36 Ga18 Zn18 O99", "side_Å": 13.0, "film's_density_g/cm³": 6.1}, "charge": "+1", "hydrogen_is": "H on metal", "metals_about_the_vacant_site_in_the_perfect_film": "In2Ga", "atoms_within_4_Å_of_the_defect_or_described_below,_by_their_numbers_in_this_cell,_xyz_in_Å": "the vacant site: 0.26 -0.08 -0.31; H 170: 0.00 0.00 0.00; In 12: -0.19 -1.45 1.17; In 29: -0.69 1.86 0.66; O 142: 0.09 0.73 -2.64; Zn 61: 2.71 0.37 0.50; O 146: 1.40 1.87 1.29; Ga 42: 1.48 -0.40 -2.67; O 90: -0.29 0.16 2.71; O 95: -1.97 -1.94 0.04; O 99: 2.83 -0.37 -1.37; O 127: -2.53 1.28 -0.01; O 156: 2.03 -1.51 1.47; Zn 56: -2.59 0.01 -1.47; Ga 52: 1.07 1.39 3.04; O 155: -0.32 3.54 -0.61; O 98: 1.45 -2.16 -3.04; O 81: -2.15 -1.38 -2.85; Zn 54: -1.91 -2.88 -1.60; In 26: -0.86 2.85 -2.52; O 114: 3.46 2.17 -0.38; O 164: -0.61 -3.02 2.47; O 107: -1.48 2.79 2.39", "atoms": [{"line": "O 1s of atom 156", "is": "the most changed O within 4 Å", "neighbours_(and_how_many_O_each_metal_has)": "Zn at 1.96 Å (4 O), Zn at 2.23 Å (5 O), In at 2.24 Å (4 O), In at 2.28 Å (6 O)", "from_the_defect_Å": 2.89, "in_the_perfect_film": "Zn at 1.95 Å (4 O), In at 2.22 Å (5 O), In at 2.22 Å (6 O), Zn at 2.34 Å (5 O)", "moved_from_there_Å": 0.09, "initial-state_shift_in_r²SCAN_eV": 0.45, "of_which_the_change_from_the_perfect_film_eV": 0.23, "shift_with_the_hole_eV": {"r²SCAN": 0.16, "LAK": 0.18, "HSE06": 0.14}}, {"line": "In 3d of atom 12", "is": "the nearest metal to an H on metal", "neighbours": "O at 2.08, 2.17, 2.23 and 2.24 Å; H at 1.87 Å; nearest metal Zn at 3.32 Å", "from_the_defect_Å": 1.87, "in_the_perfect_film": "O at 2.08, 2.10, 2.19, 2.22 and 2.24 Å; nearest metal Zn at 3.31 Å", "moved_from_there_Å": 0.14, "initial-state_shift_in_r²SCAN_eV": 0.55, "of_which_the_change_from_the_perfect_film_eV": 0.27, "shift_with_the_hole_eV": {"r²SCAN": 0.35, "LAK": 0.34, "HSE06": 0.37}}], "other_atoms_within_4_Å": {"columns": "the atom (and its neighbours), its distance from the defect in Å, its initial-state shift in r²SCAN, and the change in that from the perfect film, in eV", "rows": ["In 29 (4 O and 1 H, was 6 O) 2.10 0.32 0.20", "O 142 (In2Ga, was In3Ga) 2.47 -0.19 0.10", "Zn 61 (5 O) 2.62 0.30 0.13", "O 146 (InGaZn2) 2.67 0.73 0.17", "Ga 42 (4 O) 2.67 0.21 0.24", "O 90 (InGaZn, was In2GaZn) 2.73 0.51 -0.03", "O 95 (In2Zn) 2.77 -0.08 0.08", "O 99 (InGa2Zn) 2.79 0.86 0.18", "O 127 (In2Zn) 2.83 -0.48 0.12", "Zn 56 (4 O) 2.98 -0.46 -0.13", "Ga 52 (4 O) 3.50 0.27 0.04", "O 155 (In2Ga) 3.61 0.20 0.04", "O 98 (GaZn2, was InGaZn2) 3.62 -0.06 -0.03", "O 81 (InZn3, was InZn4) 3.73 -0.29 -0.18", "Zn 54 (4 O) 3.77 -0.07 -0.07", "In 26 (5 O) 3.84 0.14 0.04", "O 114 (In2Zn2) 3.91 -0.30 0.14", "O 164 (In3Zn) 3.95 0.01 0.00", "O 107 (In2Ga) 3.96 0.20 0.07"]}, "initial-state_shifts_in_r²SCAN_of_the_cell's_98_O": {"mean_change_from_the_perfect_film_of_the_13_within_4_Å_eV": 0.07, "greatest_eV": {"here": 0.95, "at_the_same_sites_in_the_perfect_film": 0.82}, "number_over_+0.8_eV": {"here": 4, "at_the_same_sites_in_the_perfect_film": 1}}, "rough_addition_to_the_shifts_beside_the_defect_if_it_were_alone,_with_no_background_or_free_carriers,_as_a_point_charge_in_the_film's_calculated_static_permittivity_eV": 0.19, "mean_seconds_for_one_hole_on_16_vCPUs,_with_the_last_two_starting_from_r²SCAN's_orbitals": {"the start in PBEsol": 235, "r²SCAN": 368, "LAK": 512, "HSE06": 2770}, "run_times": ["r²SCAN ground state, with core levels and field gradients, in VASP, 2 runs (171 atoms): 489 to 772 s each on 16 vCPUs (AMD EPYC).", "single points with a core hole in r²SCAN, then LAK, then HSE06, in VASP, 2 runs (171 atoms): 3,147 to 4,626 s each on 16 vCPUs (AMD EPYC, Intel Xeon).", "LAK ground state, with core levels and field gradients, in VASP (171 atoms): 784 s on 16 vCPUs (AMD EPYC).", "HSE06 ground state, with core levels and field gradients, in VASP (171 atoms): 3,505 s on 16 vCPUs (AMD EPYC)."]}